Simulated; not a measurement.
{"formula": "BaTe", "space_group": "Fm-3m", "property": "point defect", "of": {"defect": "Y on Ba's site"}, "method": {"name": "r²SCAN+rVV10 supercell at one k-point, searched from several starting structures in PBEsol, corrected for its size, and set against HSE06's band edges", "program": "VASP 6.6.1, with our DFT code for the band edges and the permittivity, and pydefect 0.10.1 for the correction", "known_error": "Twenty donors' levels were 0.15 eV from measured ones on average, but the seven deeper than 0.1 eV were 0.4 off and the worst 1.4; formation energies were 0.5 eV off for Schottky and Frenkel pairs, nearly all in halides, and a like calculation of neutral oxygen vacancies was 0.8 eV off."}, "notes": ["Charges from +1 to −1 were calculated, in a supercell of 54 atoms whose images lie 14.9 Å apart. There, at one mean-value k-point, away from Γ, VASP relaxed nine defect structures with PBEsol, and then, with r²SCAN+rVV10, the best at each charge that the defect held. A relaxation stops, often at its first step in the second functional, once it is predicted to gain under 4 meV more in the first or 8 meV in the second, and that gain is counted. One that runs out of steps may have up to 50 meV left. The size correction (after Kumagai and Oba) uses a static permittivity of 11.1.", "Only the nearest neighbours are listed, so longer bonds may be left out.", "The remaining notes are on the crystal's structure and ground state.", "The gap in r²SCAN+rVV10 is typically 20 to 30% too narrow, by our tests.", "With spin–orbit coupling a gap in r²SCAN+rVV10 is usually too narrow, so it needn't be nearer the real one than the gap without."], "caution": "Some of these results are doubtful; see the notes after them.", "structure": {"cell": {"a": 7.016}, "sites": [["Ba", "4a", 0, 0, 0], ["Te", "4b", 0.5, 0.5, 0.5]], "relaxed_in": "r²SCAN+rVV10", "starting_structure": "a measured one from the Crystallography Open Database"}, "values": {"host_band_gap_eV": 2.3, "stable_charges": [1, 0], "transition_levels": [{"charges": "+1/0", "above_valence_band_eV": 2.26, "below_conduction_band_eV": 0.04, "kind": "shallow donor"}], "formation_energy_with_fermi_level_at_valence_band_top_eV": {"+1": -1.73, "0": 0.53}, "formation_energy_with_fermi_level_in_mid_gap_eV": -0.58, "growth_for_these_energies": {"favours_the_defect": "most", "chemical_potentials_from_elements_at_0_K_eV": {"Y": -0.75, "Ba": -1.82}, "in_equilibrium_with": ["solid YTe (structure by analogy)"]}}, "ground_state": {"method": "r²SCAN+rVV10", "program": "our DFT code", "energy_above_hull_meV_per_atom": 0, "magnetic_order": "none"}, "notes_on_the_results": {"notes": ["Aligned by the mean electrostatic potential, HSE06's valence-band top lies 0.26 eV below r²SCAN+rVV10's, and its conduction-band bottom 0.21 eV above r²SCAN+rVV10's, whose gap is 1.84 eV with the supercell's settings. These values leave out spin–orbit coupling, which narrows the ground state's gap by 0.26 eV. Unless it is said below, a deep level stays put while those edges move, so its depth changes by that edge's shift.", "The level (+1/0) is shallow: no deeper state of its electron was found by a search that began in PBEsol, and a hydrogen-like model with a calculated band mass of 0.36 free-electron masses binds it by roughly 0.04 eV.", "At a charge of +1, it has 6 Te at 3.19 Å, where Ba had 6 Te at 3.51 Å.", "At a charge of −1 the extra electrons spread widely from each of the search's usual starting structures that settled in PBEsol, whose conduction band lies too low. So three distorted starting structures were relaxed again at a k-point where that band lies 0.22 eV higher. None gave a settled structure with those electrons localised in the gap. A DX centre isn't ruled out.", "With the Fermi level less than 1.73 eV above the valence-band top its energy is below zero, so it would form until it had pushed the Fermi level back."]}, "run_times": {"this_property": ["Our DFT code, r²SCAN single point, 2 runs (2 atoms): 5 s (5×5×5 k-mesh) and 5 s (432 k-points) on 4 vCPUs (AMD EPYC).", "Our DFT code, r²SCAN single point with band energies, 4 runs (2 atoms): from 3 s (5×5×5 k-mesh, bands at 12 k-points) to 5 s (6×6×6 k-mesh, bands at 4 k-points) on 4 vCPUs, summing to 16 s.", "Our DFT code, HSE06 single point with band energies (2 atoms, 5×5×5 k-mesh, bands at 1 k-point): 9 s on 16 vCPUs (AMD EPYC).", "Our DFT code, r²SCAN DFPT Γ-point phonons, permittivity and Born charges with their ground state (2 atoms, 6×6×6 k-mesh, further k-points of its own for the field's response): 11 s on 4 vCPUs (Intel Xeon 6975P-C).", "pydefect, finite-size charge corrections, 8 runs: 2 to 6 s each on 4 vCPUs (Intel Xeon), summing to 28 s.", "Its runs, timed or not, include those on the perfect crystal, and any on an element, but not those behind its hull of competing phases."]}}